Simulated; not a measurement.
{"formula": "CaGeSiO5", "space_group": "C2/c", "property": "infrared spectrum", "method": {"name": "r²SCAN, from the harmonic vibrations at Γ and the Born charges", "program": "dft", "known_error": "In our tests of r²SCAN on 200 measured infrared and Raman lines of 41 crystals, half of the frequencies were within 1.6% and nine in ten within 7%, soft ones worst, but no intensity was compared with a measurement."}, "notes": ["By symmetry, the optical modes are 9Ag + 12Bg, seen in Raman spectra alone; and 11Au + 13Bu, seen in infrared spectra alone.", "Only a few kinds of bond are examined in naming a mode's motion, so it may also stretch others.", "The lines are at their harmonic, transverse frequencies. Stability away from Γ wasn't calculated. Intensities are areas, averaged over directions and for a mole of the formula as it's written. A relative one has the largest as 100, and is null where symmetry forbids the line. Brackets give the direction of the field that is absorbed. Only the main shares of the kinetic energy are given.", "The remaining notes are on the crystal's structure and ground state.", "The gap in r²SCAN is typically 20 to 30% too narrow, by our tests."], "caution": "Some of these results are doubtful; see the notes after them.", "structure": {"cell": {"a": 6.483, "b": 8.606, "c": 6.767, "beta": 113.52}, "sites": [["Ca", "4e", 0, 0.3326, 0.25], ["Ge", "4a", 0, 0, 0], ["Si", "4e", 0, 0.6843, 0.25], ["O", "4e", 0, 0.0714, 0.25], ["O", "8f", 0.1014, 0.2063, 0.6121], ["O", "8f", 0.1887, 0.433, 0.9148]], "relaxed_in": "r²SCAN", "starting_structure": "a calculated one from the Open Quantum Materials Database"}, "values": {"infrared_active_lines": 24, "strongest_line_cm-1": 812, "its_intensity_km_per_mol": 875, "total_intensity_km_per_mol": 6152, "highest_polar_longitudinal_frequency_cm-1": 1022, "lines": [{"frequency_cm-1": 95, "symmetry": "Bg", "relative_intensity": null, "raman_active": true, "kinetic_energy": "Ca 75%, O 22%"}, {"frequency_cm-1": 122, "symmetry": "Bu (⊥ b)", "relative_intensity": 11, "raman_active": false, "kinetic_energy": "Ca 68%, Ge 22%"}, {"frequency_cm-1": 145, "symmetry": "Bg", "relative_intensity": null, "raman_active": true, "kinetic_energy": "O 77%, Si 16%"}, {"frequency_cm-1": 181, "symmetry": "Ag", "relative_intensity": null, "raman_active": true, "kinetic_energy": "O 55%, Ca 30%"}, {"frequency_cm-1": 193, "symmetry": "Au (∥ b)", "relative_intensity": 1, "raman_active": false, "kinetic_energy": "Ge 65%, O 25%"}, {"frequency_cm-1": 200, "symmetry": "Bu (⊥ b)", "relative_intensity": 3, "raman_active": false, "kinetic_energy": "Ge 49%, Ca 25%, O 22%"}, {"frequency_cm-1": 234, "symmetry": "Bg", "relative_intensity": null, "raman_active": true, "kinetic_energy": "Ca 63%, O 27%"}, {"frequency_cm-1": 244, "symmetry": "Bu (⊥ b)", "relative_intensity": 15, "raman_active": false, "kinetic_energy": "Ca 49%, O 26%, Ge 21%"}, {"frequency_cm-1": 245, "symmetry": "Bg", "relative_intensity": null, "raman_active": true, "kinetic_energy": "O 65%, Ca 34%"}, {"frequency_cm-1": 272, "symmetry": "Au (∥ b)", "relative_intensity": 8, "raman_active": false, "kinetic_energy": "O 70%, Ge 23%"}, {"frequency_cm-1": 286, "symmetry": "Bu (⊥ b)", "relative_intensity": 38, "raman_active": false, "kinetic_energy": "O 56%, Ge 35%"}, {"frequency_cm-1": 291, "symmetry": "Bu (⊥ b)", "relative_intensity": 69, "raman_active": false, "kinetic_energy": "Ge 50%, O 37%"}, {"frequency_cm-1": 298, "symmetry": "Au (∥ b)", "relative_intensity": 3, "raman_active": false, "kinetic_energy": "Ge 51%, Ca 35%"}, {"frequency_cm-1": 307, "symmetry": "Bu (⊥ b)", "relative_intensity": 26, "raman_active": false, "kinetic_energy": "O 65%, Ge 29%"}, {"frequency_cm-1": 312, "symmetry": "Ag", "relative_intensity": null, "raman_active": true, "kinetic_energy": "Ca 64%, O 33%"}, {"frequency_cm-1": 337, "symmetry": "Bg", "relative_intensity": null, "raman_active": true, "kinetic_energy": "O 51%, Si 32%, Ca 17%"}, {"frequency_cm-1": 338, "symmetry": "Bu (⊥ b)", "relative_intensity": 1, "raman_active": false, "kinetic_energy": "O 73%"}, {"frequency_cm-1": 339, "symmetry": "Au (∥ b)", "relative_intensity": 75, "raman_active": false, "kinetic_energy": "O 47%, Ge 30%, Ca 16%"}, {"frequency_cm-1": 339, "symmetry": "Ag", "relative_intensity": null, "raman_active": true, "kinetic_energy": "O 86%"}, {"frequency_cm-1": 342, "symmetry": "Bg", "relative_intensity": null, "raman_active": true, "kinetic_energy": "O 92%"}, {"frequency_cm-1": 372, "symmetry": "Bg", "relative_intensity": null, "raman_active": true, "kinetic_energy": "O 88%"}, {"frequency_cm-1": 374, "symmetry": "Bu (⊥ b)", "relative_intensity": 3, "raman_active": false, "kinetic_energy": "O 91%"}, {"frequency_cm-1": 380, "symmetry": "Au (∥ b)", "relative_intensity": 2, "raman_active": false, "kinetic_energy": "O 42%, Ge 41%"}, {"frequency_cm-1": 385, "symmetry": "Ag", "relative_intensity": null, "raman_active": true, "kinetic_energy": "O 99%"}, {"frequency_cm-1": 453, "symmetry": "Ag", "relative_intensity": null, "raman_active": true, "kinetic_energy": "O 96%"}, {"frequency_cm-1": 457, "symmetry": "Au (∥ b)", "relative_intensity": 27, "raman_active": false, "kinetic_energy": "O 90%"}, {"frequency_cm-1": 488, "symmetry": "Bu (⊥ b)", "relative_intensity": 28, "raman_active": false, "kinetic_energy": "O 66%, Si 30%"}, {"frequency_cm-1": 488, "symmetry": "Au (∥ b)", "relative_intensity": 4, "raman_active": false, "kinetic_energy": "O 71%, Ge 26%"}, {"frequency_cm-1": 519, "symmetry": "Ag", "relative_intensity": null, "raman_active": true, "kinetic_energy": "O 91%"}, {"frequency_cm-1": 538, "symmetry": "Au (∥ b)", "relative_intensity": 8, "raman_active": false, "kinetic_energy": "O 62%, Si 24%"}, {"frequency_cm-1": 551, "symmetry": "Bg", "relative_intensity": null, "raman_active": true, "kinetic_energy": "O 76%, Si 22%"}, {"frequency_cm-1": 553, "symmetry": "Bg", "relative_intensity": null, "raman_active": true, "kinetic_energy": "O 87%"}, {"frequency_cm-1": 560, "symmetry": "Bu (⊥ b)", "relative_intensity": 13, "raman_active": false, "kinetic_energy": "O 69%, Si 23%"}, {"frequency_cm-1": 584, "symmetry": "Au (∥ b)", "relative_intensity": 23, "raman_active": false, "kinetic_energy": "O 87%"}, {"frequency_cm-1": 598, "symmetry": "Ag", "relative_intensity": null, "raman_active": true, "kinetic_energy": "O 83%"}, {"frequency_cm-1": 740, "symmetry": "Bg", "relative_intensity": null, "raman_active": true, "kinetic_energy": "O 84%, Si 16%"}, {"frequency_cm-1": 812, "symmetry": "Bu (⊥ b)", "relative_intensity": 100, "raman_active": false, "kinetic_energy": "O 83%"}, {"frequency_cm-1": 866, "symmetry": "Bg", "relative_intensity": null, "raman_active": true, "kinetic_energy": "O 58%, Si 42%", "motion": "stretches Si–O"}, {"frequency_cm-1": 878, "symmetry": "Au (∥ b)", "relative_intensity": 24, "raman_active": false, "kinetic_energy": "O 92%", "motion": "stretches Si–O"}, {"frequency_cm-1": 881, "symmetry": "Bu (⊥ b)", "relative_intensity": 99, "raman_active": false, "kinetic_energy": "O 62%, Si 38%", "motion": "stretches Si–O"}, {"frequency_cm-1": 886, "symmetry": "Ag", "relative_intensity": null, "raman_active": true, "kinetic_energy": "O 77%, Si 23%", "motion": "stretches Si–O"}, {"frequency_cm-1": 901, "symmetry": "Ag", "relative_intensity": null, "raman_active": true, "kinetic_energy": "O 81%, Si 19%", "motion": "stretches Si–O"}, {"frequency_cm-1": 915, "symmetry": "Bu (⊥ b)", "relative_intensity": 43, "raman_active": false, "kinetic_energy": "O 67%, Si 32%", "motion": "stretches Si–O"}, {"frequency_cm-1": 918, "symmetry": "Au (∥ b)", "relative_intensity": 79, "raman_active": false, "kinetic_energy": "O 64%, Si 36%", "motion": "stretches Si–O"}, {"frequency_cm-1": 988, "symmetry": "Bg", "relative_intensity": null, "raman_active": true, "kinetic_energy": "O 72%, Si 28%", "motion": "stretches Si–O"}]}, "ground_state": {"method": "r²SCAN", "program": "dft", "energy_above_hull_meV_per_atom": 0, "magnetic_order": "none"}, "notes_on_the_results": {"notes": ["The second strongest line, at 881 cm⁻¹, is 99% as strong as the strongest, so a small error could make them change places.", "The Born charges, as means over directions and each element's atoms, are 2.45 for Ca, 4.19 for Ge, 3.26 for Si and −1.98 for O. A line's dipole needn't follow from the mean Born charges, since their principal values run from −2.90 to −1.32 for O."]}, "run_times": {"this_property": ["r²SCAN DFPT Γ-point phonons, permittivity and Born charges with their ground state (16 atoms, 63 k-points, further k-points of its own for the field's response): 18 s on 16 vCPUs (AMD EPYC)."]}}